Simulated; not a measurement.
{"material": "amorphous Ti₀.₇Ta₀.₃O₁.₅₆N₀.₃₉ on GaSb", "family": "amorphous insulators on silicon, germanium and other cubic channels", "design": {"channel": "GaSb", "host": "Ti", "guest": "Ta", "share": 0.3, "nitrogen": 0.2}, "what": "one cell of amorphous Ti₀.₇Ta₀.₃O₁.₅₆N₀.₃₉", "formula": "Ta11Ti26N15O57", "method": "Quenched from the melt with the learned potential PET-MAD, which also gave the vibrations, and relaxed with its cell in r²SCAN (our DFT code). The gap with vibrations is from one snapshot, so its difference from the gap at rest is noisy. A gap is at Γ. It passes over one filled level for every 20 anions, and up to as many empty ones that are spread over fewer than ten atoms. The number of empty levels that are passed over is 0 in r²SCAN, 0 in HSE06, and in dielectric-dependent PBE0 0 at rest and 3 in the snapshot. So those four gaps may not all end on the same level. With no empty level passed over in each, and the same filled ones, the gaps would be 2.62, 3.54, 3.82 and 3.61 eV. Our DFT code is version 0.2.0, and VASP is version 6.6.1, in our patched build r10. PET-MAD gives forces in two ways, as the gradient of its energy and by a quicker direct prediction, which needn't agree with it. This cell was quenched with the gradient, and the glasses in the method's own check against measurements with the direct forces. The optical permittivity is from r²SCAN in VASP.", "check_against_measurements": {"summary": "This method failed its check, against internal photoemission from one group on 12 channels and photoemission from seven groups on silicon. Between channels, a change in the insulator's conduction edge over the channel's valence edge was 0.68 eV off (root mean square), where 0.5 was allowed and predicting no change gives 0.70. A change of insulator was 0.69 eV off for electrons, against 0.64, and 0.87 for holes, against 0.92. Without silica, both were about twice as far off as predicting no change. Against internal photoemission, the conduction edges of insulators other than silica lay 0.5 eV too low on silicon, on average, and 0.5 eV too high on germanium. Barriers for holes were 0.7 eV too high on average, and Al₂O₃'s and HfO₂'s on silicon 0.9 to 2.3 eV too high. Nine of the alloy channels weren't compared, SiGe among them. The channel's gap, which the barrier for electrons subtracts, is unchecked, as are the density, the permittivity and the bonds.", "properties": {}}, "caveats": ["By our own rule, a cell is partly crystallised if its cations' strongest Bragg peak is over half a perfect crystal's. Glassy ones have 0.15 to 0.4 of it, and some lie between.", "The hybrid's gaps of these glasses can miss those of real films by about 2 eV either way. Silica's is 9.9 eV against a measured 8.9 (Afanas'ev and Stesmans, 2000)."], "quench_ps": 13.8, "partly_crystallised": false, "density_g_cm3": 4.941, "optical_permittivity_zz": 5.179, "gap_ev": {"r2scan": 2.623, "hse06": 3.538, "dielectric_dependent_pbe0": 3.825, "dielectric_dependent_pbe0_with_vibrations": 3.907}, "cations": {"Ta": {"anions_around": 5.909, "median_bond_angstrom": 2.011}, "Ti": {"anions_around": 5.154, "median_bond_angstrom": 1.927}}, "largest_force_left_ev_angstrom": 0.067, "structure_from_learned_potential": {"lattice_angstrom": [[11.409, 0.0, 0.0], [0.0, 11.409, 0.0], [0.0, 0.0, 11.409]], "sites_fractional": [["Ta", 0.4229, 0.7048, 0.544], ["O", 0.5773, 0.6373, 0.6231], ["O", 0.0225, 0.5181, 0.5638], ["Ti", 0.3446, 0.5983, 0.0506], ["Ti", 0.2101, 0.3261, 0.0356], ["O", 0.2654, 0.0652, 0.0034], ["N", 0.4234, 0.8388, 0.4334], ["Ti", 0.1206, 0.7663, 0.2341], ["O", 0.1825, 0.0103, 0.5398], ["O", 0.7913, 0.7021, 0.0697], ["O", 0.3681, 0.3225, 0.5047], ["O", 0.7956, 0.4185, 0.6447], ["N", 0.4778, 0.048, 0.8804], ["Ti", 0.8738, 0.5686, 0.1803], ["N", 0.9609, 0.484, 0.3013], ["Ti", 0.2538, 0.568, 0.3487], ["O", 0.9614, 0.2323, 0.3842], ["Ti", 0.4997, 0.2818, 0.4278], ["O", 0.5086, 0.2949, 0.9449], ["O", 0.36, 0.4582, 0.7052], ["N", 0.2691, 0.8093, 0.5958], ["O", 0.9937, 0.4118, 0.8055], ["N", 0.9964, 0.8066, 0.5871], ["Ti", 0.709, 0.3404, 0.7548], ["Ti", 0.8036, 0.8229, 0.2022], ["O", 0.83, 0.6407, 0.48], ["Ta", 0.9515, 0.7853, 0.7441], ["O", 0.3012, 0.7261, 0.9634], ["N", 0.7394, 0.8688, 0.3742], ["O", 0.6683, 0.9784, 0.7918], ["N", 0.2836, 0.9198, 0.8379], ["O", 0.362, 0.0618, 0.4195], ["Ti", 0.5855, 0.815, 0.3401], ["Ti", 0.7444, 0.6642, 0.6133], ["Ti", 0.2733, 0.4233, 0.5762], ["Ta", 0.0676, 0.2426, 0.7576], ["Ta", 0.9109, 0.3382, 0.969], ["O", 0.0056, 0.1666, 0.6184], ["O", 0.3414, 0.2642, 0.1127], ["O", 0.5998, 0.1175, 0.0886], ["O", 0.4124, 0.5278, 0.914], ["Ta", 0.8541, 0.8992, 0.4963], ["O", 0.7679, 0.0766, 0.9552], ["O", 0.7229, 0.5539, 0.2322], ["Ti", 0.6328, 0.7066, 0.0361], ["Ta", 0.0512, 0.114, 0.4696], ["O", 0.9063, 0.2071, 0.8203], ["O", 0.8648, 0.2407, 0.0877], ["O", 0.3843, 0.5133, 0.2675], ["Ta", 0.272, 0.8992, 0.0216], ["Ta", 0.5587, 0.5187, 0.2669], ["O", 0.6199, 0.6354, 0.8808], ["Ti", 0.3527, 0.963, 0.5447], ["O", 0.5882, 0.8448, 0.9831], ["N", 0.1149, 0.6878, 0.3973], ["Ti", 0.5077, 0.2581, 0.0957], ["O", 0.281, 0.2823, 0.8917], ["O", 0.0987, 0.7446, 0.8015], ["O", 0.2273, 0.6574, 0.194], ["O", 0.1614, 0.1167, 0.7835], ["Ti", 0.5413, 0.0841, 0.7291], ["Ti", 0.7663, 0.1147, 0.1387], ["O", 0.0713, 0.2783, 0.9535], ["O", 0.633, 0.7848, 0.1938], ["N", 0.7953, 0.045, 0.5288], ["O", 0.7655, 0.8163, 0.6285], ["O", 0.9478, 0.7195, 0.2319], ["Ti", 0.9788, 0.5907, 0.4278], ["Ti", 0.2834, 0.2023, 0.2689], ["N", 0.413, 0.1931, 0.728], ["O", 0.174, 0.2079, 0.3971], ["O", 0.1316, 0.8565, 0.0936], ["O", 0.6844, 0.1856, 0.734], ["O", 0.1411, 0.2937, 0.1931], ["Ti", 0.4132, 0.3275, 0.8113], ["O", 0.5696, 0.3896, 0.1597], ["Ta", 0.5054, 0.5734, 0.7869], ["Ta", 0.6732, 0.0624, 0.4039], ["O", 0.1773, 0.4381, 0.3995], ["Ti", 0.9285, 0.4957, 0.6901], ["N", 0.8588, 0.6384, 0.7381], ["Ti", 0.3716, 0.9511, 0.2983], ["O", 0.1606, 0.3378, 0.6543], ["O", 0.5791, 0.1651, 0.5014], ["N", 0.0008, 0.9589, 0.4161], ["O", 0.5776, 0.4182, 0.3971], ["Ti", 0.6104, 0.9991, 0.952], ["O", 0.9074, 0.9353, 0.7983], ["O", 0.5426, 0.9769, 0.3094], ["Ti", 0.313, 0.0937, 0.852], ["O", 0.5447, 0.6587, 0.3874], ["O", 0.7647, 0.3788, 0.8958], ["O", 0.3828, 0.8832, 0.1418], ["N", 0.326, 0.5812, 0.4983], ["O", 0.4809, 0.9678, 0.6341], ["O", 0.5681, 0.4183, 0.7494], ["N", 0.7336, 0.1576, 0.2924], ["Ta", 0.1297, 0.8454, 0.4869], ["O", 0.4498, 0.2288, 0.2882], ["O", 0.4033, 0.6976, 0.7285], ["Ti", 0.0582, 0.3416, 0.3233], ["O", 0.2109, 0.8719, 0.3264], ["O", 0.2684, 0.0624, 0.2211], ["N", 0.8258, 0.9631, 0.1521], ["Ti", 0.2594, 0.7809, 0.7751], ["O", 0.2324, 0.4794, 0.0435], ["O", 0.5041, 0.6195, 0.108], ["Ti", 0.8069, 0.0657, 0.8066], ["O", 0.9233, 0.4794, 0.0551]]}, "structure_after_r2scan": {"lattice_angstrom": [[11.363, 0.054, 0.117], [0.054, 11.417, -0.121], [0.117, -0.121, 11.29]], "sites_fractional": [["Ta", 0.4239, 0.7029, 0.5426], ["O", 0.5785, 0.6377, 0.6223], ["O", 0.0206, 0.5141, 0.5627], ["Ti", 0.3449, 0.6002, 0.0525], ["Ti", 0.2071, 0.3288, 0.0356], ["O", 0.2587, 0.0674, 0.006], ["N", 0.422, 0.837, 0.4329], ["Ti", 0.1212, 0.7686, 0.2366], ["O", 0.1767, 0.011, 0.5398], ["O", 0.796, 0.7073, 0.0652], ["O", 0.3771, 0.3179, 0.4927], ["O", 0.801, 0.4118, 0.6482], ["N", 0.4757, 0.0457, 0.8815], ["Ti", 0.8767, 0.5706, 0.1799], ["N", 0.9616, 0.4855, 0.3026], ["Ti", 0.2513, 0.5668, 0.347], ["O", 0.9542, 0.2263, 0.3765], ["Ti", 0.5129, 0.2747, 0.4178], ["O", 0.5061, 0.2893, 0.9362], ["O", 0.3651, 0.4538, 0.6983], ["N", 0.2708, 0.8115, 0.5989], ["O", 0.9961, 0.4141, 0.8076], ["N", 0.9964, 0.8099, 0.5919], ["Ti", 0.7119, 0.3367, 0.7584], ["Ti", 0.8045, 0.8259, 0.2014], ["O", 0.8277, 0.6475, 0.4798], ["Ta", 0.9507, 0.7875, 0.7504], ["O", 0.302, 0.7284, 0.9689], ["N", 0.7403, 0.8676, 0.378], ["O", 0.6712, 0.9787, 0.7936], ["N", 0.2829, 0.9185, 0.8407], ["O", 0.3634, 0.0611, 0.4262], ["Ti", 0.5864, 0.8139, 0.3433], ["Ti", 0.744, 0.6729, 0.6172], ["Ti", 0.2784, 0.4189, 0.5677], ["Ta", 0.0731, 0.245, 0.758], ["Ta", 0.908, 0.3373, 0.9712], ["O", 0.0048, 0.1742, 0.6181], ["O", 0.3383, 0.2673, 0.1119], ["O", 0.5948, 0.117, 0.0898], ["O", 0.4111, 0.5255, 0.9134], ["Ta", 0.8586, 0.8989, 0.4962], ["O", 0.7649, 0.0834, 0.959], ["O", 0.7232, 0.5555, 0.2255], ["Ti", 0.6364, 0.7055, 0.0335], ["Ta", 0.0406, 0.1123, 0.4663], ["O", 0.9057, 0.2112, 0.8229], ["O", 0.8613, 0.2466, 0.0952], ["O", 0.3845, 0.5119, 0.2614], ["Ta", 0.2725, 0.9026, 0.0255], ["Ta", 0.5576, 0.5173, 0.2618], ["O", 0.6192, 0.6311, 0.8779], ["Ti", 0.351, 0.9667, 0.5526], ["O", 0.5916, 0.8432, 0.9818], ["N", 0.1152, 0.6875, 0.3989], ["Ti", 0.5042, 0.2576, 0.0906], ["O", 0.2781, 0.2824, 0.8874], ["O", 0.0962, 0.7423, 0.8066], ["O", 0.2291, 0.6587, 0.1937], ["O", 0.1622, 0.1142, 0.778], ["Ti", 0.5434, 0.0789, 0.7268], ["Ti", 0.7597, 0.122, 0.1432], ["O", 0.0694, 0.2761, 0.9537], ["O", 0.6364, 0.7838, 0.1952], ["N", 0.8121, 0.0523, 0.5183], ["O", 0.7655, 0.8252, 0.6325], ["O", 0.9475, 0.7217, 0.2323], ["Ti", 0.9781, 0.5924, 0.4314], ["Ti", 0.2815, 0.2061, 0.2708], ["N", 0.4098, 0.1839, 0.7228], ["O", 0.1662, 0.2077, 0.4009], ["O", 0.1313, 0.8613, 0.0993], ["O", 0.6864, 0.1821, 0.7335], ["O", 0.1359, 0.2929, 0.1933], ["Ti", 0.4125, 0.3228, 0.8034], ["O", 0.5705, 0.3883, 0.1507], ["Ta", 0.5045, 0.5691, 0.7837], ["Ta", 0.6766, 0.0608, 0.4033], ["O", 0.1802, 0.4345, 0.3977], ["Ti", 0.9277, 0.4957, 0.694], ["N", 0.8567, 0.6421, 0.7395], ["Ti", 0.3726, 0.9506, 0.3027], ["O", 0.1675, 0.3366, 0.6536], ["O", 0.5784, 0.1554, 0.5068], ["N", 0.0057, 0.9485, 0.4088], ["O", 0.5813, 0.4159, 0.3898], ["Ti", 0.6087, 0.9983, 0.9529], ["O", 0.9092, 0.9396, 0.8062], ["O", 0.5467, 0.9747, 0.3142], ["Ti", 0.3104, 0.0927, 0.8531], ["O", 0.5427, 0.657, 0.386], ["O", 0.7611, 0.3806, 0.9022], ["O", 0.3876, 0.89, 0.1412], ["N", 0.3269, 0.5795, 0.4959], ["O", 0.4862, 0.9592, 0.6336], ["O", 0.5703, 0.4136, 0.7454], ["N", 0.711, 0.1726, 0.2957], ["Ta", 0.1312, 0.8452, 0.4906], ["O", 0.45, 0.2233, 0.2815], ["O", 0.3981, 0.6914, 0.7287], ["Ti", 0.0531, 0.3404, 0.3255], ["O", 0.2182, 0.869, 0.3283], ["O", 0.2678, 0.0647, 0.227], ["N", 0.818, 0.9709, 0.1581], ["Ti", 0.2572, 0.7804, 0.7738], ["O", 0.2299, 0.4805, 0.0442], ["O", 0.5055, 0.6214, 0.1065], ["Ti", 0.8085, 0.0702, 0.8103], ["O", 0.9293, 0.4821, 0.0533]]}, "run_times": ["r²SCAN and HSE06 on the channel's crystal in our DFT code (8 atoms): 64 s on 16 vCPUs (AMD EPYC).", "melt and quench of the insulator on the channel with PET-MAD, 10 runs (256 atoms): 622 to 1,309 s each on 16 vCPUs (AMD EPYC, Intel Xeon).", "r²SCAN relaxation of the stack in our DFT code, 10 runs (256 atoms): 350 to 679 s each on 16 vCPUs (AMD EPYC, Intel Xeon).", "melt, quench and vibrations of the glass with PET-MAD, on its energy's gradient, 6 runs (109 atoms): 3,675 to 4,419 s each on 4 vCPUs (AMD EPYC).", "r²SCAN relaxation of the glass in our DFT code, 6 runs (109 atoms): 153 to 516 s each on 16 vCPUs (AMD EPYC, Intel Xeon).", "levels of the glass in our DFT code, once with HSE06 and twice with dielectric-dependent PBE0, 6 runs (109 atoms): 297 to 868 s each on 16 vCPUs (AMD EPYC, Intel Xeon)."]}